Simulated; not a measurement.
{"formula": "CaReO4I", "space_group": "C2/m", "property": "effective masses", "method": {"name": "r²SCAN+rVV10 without spin–orbit coupling or phonons, as the bare bands' conductivity masses, averaged over each edge's carriers at 300 K", "program": "The DFT code and BoltzTraP2 26.3.1"}, "notes": ["A carrier's mass is the harmonic mean over directions.", "The distance to the next band is the least at one k-point, among the states within 0.1 eV of the edge.", "A density-of-states mass gives the effective density of states at 300 K, and can lie under the conductivity mass where a band isn't parabolic.", "Spin–orbit coupling on its heavy atoms can change the masses markedly.", "Values are capped at 50 mₑ. A heavier mass is only rough, and the interpolation's noise can make it far too light.", "Coordinates of k are in the reciprocal axes of the conventional cell.", "The remaining notes are on the crystal's structure and ground state.", "The gap in r²SCAN+rVV10 is typically 20 to 30% too narrow, by our tests.", "With spin–orbit coupling a gap in r²SCAN+rVV10 is usually too narrow, so it needn't be nearer the real one than the gap without."], "caution": "Some of these results are doubtful; see the notes after them.", "values": {"electron_mass_mₑ": 3.6, "electron_masses_by_direction_mₑ": {"along b": 2.8, "at 5° from a": 2.8, "at 5° from the normal to the ab plane": 8.8}, "electron_density_of_states_mass_mₑ": 3.1, "effective_density_of_conduction_states_at_300_K_per_cm3": 1.4e+20, "conduction_bottom_at": "Γ", "distance_to_the_next_conduction_band_eV": 0.0, "hole_mass_mₑ": 7.3, "hole_masses_by_direction_mₑ": {"along b": 3.5, "along a": 8.6, "normal to the ab plane": "over 50"}, "hole_density_of_states_mass_mₑ": 8.0, "effective_density_of_valence_states_at_300_K_per_cm3": 5.7e+20, "valence_top_at": "zone-boundary point k = (1, 0, −0.5)", "distance_to_the_next_valence_band_eV": 0.25}, "structure": {"cell": {"a": 10.669, "b": 7.21, "c": 9.999, "beta": 117.41}, "sites": [["Ca", "4i", 0.198, 0, 0.2103], ["Re", "4i", 0.3813, 0, 0.6681], ["O", "4i", 0.2815, 0, 0.4745], ["O", "4i", 0.4413, 0, 0.2854], ["O", "8j", 0.1585, 0.3061, 0.2582], ["I", "4i", 0.1242, 0, 0.8757]], "relaxed_in": "r²SCAN+rVV10", "starting_structure": "a calculated one from the Alexandria database"}, "ground_state": {"method": "r²SCAN+rVV10", "program": "dft", "energy_above_hull_meV_per_atom": 13, "magnetic_order": "none"}, "notes_on_the_results": {"notes": ["Holes, whose edge lies at the zone-boundary point k = (1, 0, −0.5): 3.45 mₑ along b, 8.58 along a and 390 normal to the ab plane, with a harmonic mean of 7.33. Their density-of-states mass, with all bands and valleys, is 8.04 mₑ. At the edge's own wavevector, the next band lies 0.43 eV lower. Among the states within 0.1 eV of the edge, that vertical distance falls to about 0.25 eV."], "on_the_method": {"known_error": "We have no test on bands as narrow as its electrons' and holes', whose masses depend strongly on the functional, and whose real carriers often hop as small polarons."}}, "run_times": {"this_property": ["r²SCAN+rVV10 single point with band energies, 5 runs (14 atoms, 40 k-points): from 9 s (bands at 26 k-points) to 60 s (bands at 320 k-points) on 16 vCPUs (Intel Xeon), summing to 2.4 min.", "BoltzTraP2, band interpolation and Boltzmann transport (14 atoms, 7 bands, 340 irreducible k-points): 5 s on 4 vCPUs (AMD EPYC).", "Together these used 38 vCPU-minutes."]}}